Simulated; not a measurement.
{"film": "amorphous In–Ga oxide (In:Ga = 3:1)", "defect": "an oxygen vacancy", "method": "Plane-wave PAW DFT in VASP 6.6.1, with the potentials In_d, Ga_d_GW, Zn, O and H, at 450 eV, in a periodic amorphous cell of about 72 metal atoms, made self-consistent at the one k-point (¼, ¼, ¼). Each run begins with a rough one in PBEsol, which in a charged cell gives a BRMIX warning, as it starts from neutral atoms. Every run is a single point at a structure that r²SCAN relaxed in our DFT code, in a cell that a learned potential had quenched. A defect's structure is a minimum from a search about one site. It needn't be the lowest there, nor its charge the stable one. The cell has one defect for about 100 O, and a uniform background cancels any charge. Its O are matched to the perfect film's by the least movement, which also names any vacant site, and a distance from the defect is from the nearest of that site and its H. r²SCAN and LAK are meta-GGAs, and HSE06 is a screened hybrid. A shift is a core electron's binding energy, as XPS sees it, less its element's mean in the perfect cell. An initial-state shift has no hole, and is that of the depth of r²SCAN's 1s level, for the metals too. A shift with the hole comes from the cost in total energy of taking an electron from one atom's O 1s, In 3d, Ga 2p or Zn 2p shell and out of the cell, while the valence electrons relax, without spin, and the atoms and the other core electrons are held. That cost less the 1s level's depth is set against its mean over eight O, or two atoms of that metal, drawn at random from the perfect cell, and the difference is added to the initial-state shift. A defect's cell is aligned with the perfect one on the levels of the half of the atoms that lie furthest from the defect. The atoms described are any hydroxyl's O, the nearest metal to any H on metal and, where electrons are trapped, the nearby metal or pair of metals whose spheres gain most s electrons in r²SCAN. Beside an H, those must also match the metals that hold the electrons in our DFT code. If that leaves no O or no metal, the most changed one is added, which is that within 4 Å whose 1s level the defect moves most, up or down. In, Ga and Zn count as bonded to O within 2.65, 2.35 and 2.5 Å, and to H within 2.45, 2.2 and 2.25, and H to O within 1.3.", "film's_making": "The film is modelled by 8 cubic, periodic and stoichiometric cells of 180 atoms, with no surface and no hydrogen of their own. A learned potential cooled each from a melt, at 10 K/ps from 1,900 to 700 K, at no pressure. r²SCAN relaxed the cells to zero pressure, though a cube keeps a shear stress of about 1 GPa, and aged them: it put a vacancy (neutral, and +2) or a proton at each O, or a hydride beside each metal atom, relaxed, undid that and relaxed again, and kept any form that was over 0.04 eV lower with no O–O or metal–metal bond. A wider search can still find lower ones. A sputtered or ALD film isn't made so, and its structure may differ.", "known_errors": "An initial-state shift can have the wrong sign beside a defect: in our first 450 or so defects, r²SCAN's hole added 0.4 to 1.0 eV at a hydroxyl, and took 0.3 to 1.0 eV from a metal with trapped electrons, 0.2 ± 0.1 from a hydride's metal and 0.1 ± 0.2 from an O beside a vacancy. Beside a charged defect that was alone, with no free carriers, the shifts would be roughly 0.2 eV higher for each positive charge and lower for each negative one, which can be 100% of them, and that isn't added. The few drawn atoms leave the zero of the shifts with a hole unsure by about 0.04 eV, or 8% of a shift of 0.5 eV. In five defects' cells, a cutoff of 600 eV or four k-points moved r²SCAN's shifts by at most 0.01 eV, or 2% of their mean size. Between gases, such shifts were within about 5% of those of PySCF with all electrons, though each metal had only two or three gases. No larger cell was tried, and no second code has repeated a film.", "lab_check": "Against hydroxyls' measured O 1s shifts in eight crystalline hydroxides and oxyhydroxides, r²SCAN's were 14% (0.16 eV) off on average, mostly too small, which passes our bar of 25%. LAK's and HSE06's were 12% off. In amorphous InGaZnO₄, ZnGa₂O₄ and ZnAl₂O₄, seven separations of O 1s from a metal's line, less the same in that metal's own oxide, were 92% (0.23 eV) off in r²SCAN, which misses that bar, though the sources themselves scatter by 0.1 to 0.3 eV. The shifts of metal–metal bonds in GaSe and InSe had the right sign and were 33% too small, but are too few for a test. No shift at a vacancy or a hydride was checked.", "series": "XPS shifts: oxygen vacancies in amorphous In–Ga oxide (In:Ga = 3:1)", "cell": {"name": "cell 8, site 176", "atoms_with_no_defect": "In54 Ga18 O108", "side_Å": 13.25, "film's_density_g/cm³": 6.51}, "charge": "0", "metals_about_the_vacant_site_in_the_perfect_film": "In4", "atoms_within_4_Å_of_the_defect_or_described_below,_by_their_numbers_in_this_cell,_xyz_in_Å": "the vacant site: 0.00 0.00 0.00; In 14: -0.74 -1.44 0.45; In 8: 1.10 -0.40 -1.97; In 6: 1.73 1.70 0.89; In 32: -1.81 1.10 1.73; O 174: 2.75 0.49 -0.54; O 141: -2.22 1.79 -0.20; O 118: 0.52 2.78 -0.46; Ga 66: -0.95 2.28 -1.49; O 146: -2.70 -0.75 0.73; O 151: -0.34 1.03 -2.71; O 173: 0.27 1.70 2.39; O 138: -0.97 -0.67 2.76; O 172: 2.38 -0.16 1.87; O 133: 2.22 -1.97 -1.13; O 73: -1.01 -3.12 -1.04; In 27: 0.94 -0.27 3.33; Ga 59: 3.25 -1.22 0.35; O 158: 0.31 -3.29 1.15; O 147: 0.05 -1.66 -3.48; In 53: 1.14 -3.69 -0.84", "about_this_form": ["In r²SCAN this form's highest filled level lies over the conduction edge or within 0.3 eV of it, so in a larger cell the band may take its electrons."], "atoms": [{"line": "O 1s of atom 174", "is": "the most changed O within 4 Å", "neighbours_(and_how_many_O_each_metal_has)": "Ga at 1.83 Å (5 O), Ga at 1.99 Å (6 O), In at 2.14 Å (5 O), In at 2.36 Å (5 O)", "from_the_defect_Å": 2.85, "in_the_perfect_film": "Ga at 1.82 Å (5 O), Ga at 1.96 Å (6 O), In at 2.13 Å (6 O), In at 2.38 Å (6 O)", "moved_from_there_Å": 0.07, "initial-state_shift_in_r²SCAN_eV": 0.32, "of_which_the_change_from_the_perfect_film_eV": 0.31, "shift_with_the_hole_eV": {"r²SCAN": 0.4, "LAK": 0.36, "HSE06": 0.38}}, {"line": "In 3d of atom 14", "is": "a metal with a share of the trapped electrons", "neighbours": "O at 2.10, 2.25, 2.26 and 2.44 Å; nearest metal In at 3.04 Å", "from_the_defect_Å": 1.68, "in_the_perfect_film": "O at 2.09, 2.13, 2.16, 2.20, 2.23 and 2.38 Å; nearest metal In at 3.02 Å", "moved_from_there_Å": 0.51, "s_electrons_gained_in_r²SCAN": 0.18, "initial-state_shift_in_r²SCAN_eV": 0.2, "of_which_the_change_from_the_perfect_film_eV": 0.35, "shift_with_the_hole_eV": {"r²SCAN": -0.6, "LAK": -0.62, "HSE06": -0.69}}, {"line": "In 3d of atom 8", "is": "a metal with a share of the trapped electrons", "neighbours": "O at 2.10, 2.16, 2.17, 2.23 and 2.36 Å; nearest metal In at 3.21 Å", "from_the_defect_Å": 2.29, "in_the_perfect_film": "O at 2.09, 2.17, 2.19, 2.21, 2.27 and 2.38 Å; nearest metal Ga at 3.23 Å", "moved_from_there_Å": 0.1, "s_electrons_gained_in_r²SCAN": 0.05, "initial-state_shift_in_r²SCAN_eV": 0.25, "of_which_the_change_from_the_perfect_film_eV": 0.28, "shift_with_the_hole_eV": {"r²SCAN": -0.27, "LAK": -0.31, "HSE06": -0.33}}], "other_atoms_within_4_Å": {"columns": "the atom (and its neighbours), its distance from the defect in Å, its initial-state shift in r²SCAN, and the change in that from the perfect film, in eV", "rows": ["In 6 (5 O, was 6 O) 2.59 0.09 0.43", "In 32 (6 O, was 7 O) 2.74 -0.07 -0.20", "O 141 (In3Ga) 2.86 0.14 -0.24", "O 118 (In2Ga) 2.86 0.40 0.13", "Ga 66 (4 O) 2.89 0.15 -0.01", "O 146 (In3, was In3Ga) 2.90 -0.71 -0.26", "O 151 (In3Ga) 2.92 0.26 0.09", "O 173 (In3Ga) 2.95 0.17 0.06", "O 138 (In4) 3.00 -0.10 -0.23", "O 172 (In3Ga) 3.03 0.01 0.21", "O 133 (In2Ga) 3.18 -0.13 0.12", "O 73 (In4) 3.44 0.07 -0.06", "In 27 (5 O) 3.47 -0.43 -0.06", "Ga 59 (6 O) 3.49 0.01 0.16", "O 158 (In4) 3.50 0.02 -0.06", "O 147 (In4) 3.86 0.17 -0.09", "In 53 (6 O) 3.95 0.06 0.03"]}, "initial-state_shifts_in_r²SCAN_of_the_cell's_107_O": {"mean_change_from_the_perfect_film_of_the_12_within_4_Å_eV": 0.0, "greatest_eV": {"here": 0.65, "at_the_same_sites_in_the_perfect_film": 0.66}, "number_over_+0.8_eV": {"here": 0, "at_the_same_sites_in_the_perfect_film": 0}}, "mean_seconds_for_one_hole_on_16_vCPUs,_with_the_last_two_starting_from_r²SCAN's_orbitals": {"the start in PBEsol": 277, "r²SCAN": 434, "LAK": 617, "HSE06": 2658}, "run_times": ["r²SCAN ground state, with core levels and field gradients, in VASP, 2 runs (179 to 180 atoms): 496 to 816 s each on 16 vCPUs (AMD EPYC).", "single points with a core hole in r²SCAN, then LAK, then HSE06, in VASP, 3 runs (179 atoms): 3,183 to 5,145 s each on 16 vCPUs (AMD EPYC, Intel Xeon).", "LAK ground state, with core levels and field gradients, in VASP (179 atoms): 825 s on 16 vCPUs (Intel Xeon).", "HSE06 ground state, with core levels and field gradients, in VASP (179 atoms): 2,734 s on 16 vCPUs (Intel Xeon)."]}